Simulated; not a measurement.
{"material": "amorphous SiO₂/largely crystalline HfO₂ with an oxide layer of 50% La and 50% U", "family": "dipole layers between amorphous silica and largely crystalline hafnia", "design": {"dopant": "U", "codopant": "La", "share": 50}, "added_cations_1e14_per_cm2": {"La": 3.63, "U": 3.63}, "method": "Learned potentials made this structure. NEP89 quenched the two films, and PET-MAD relaxed them, and then, with every mass set to 25 u, melted the middle of the stack at 5000 K, held it at 3200 K for 4.5 ps, cooled it to 1400 K in 9 ps and then to 100 K, and relaxed it. r²SCAN at 500 eV (PAW, Γ point, dipole correction) then relaxed it for up to 12 steps, towards 0.12 eV/Å. Atoms tagged 0 stayed where the potentials put them, and those tagged 2 moved as one body. The undoped stacks' and crystalline oxides' values were calculated beforehand in the DFT code, with the same PAW files. A threshold shift is the vacuum step of a blank, which is the same stack with a layer of HfO₂, less this stack's.", "check_against_measurements": "This method missed its check: for six elements, differences between mean shifts were 0.32 V off, where 0.25 was allowed and predicting no change gives 0.44. That supports a large change's direction, and not its size. The other quantities are unchecked. No measured shift was compared for U.", "limits": "There is no silicon channel, gate metal or fixed charge, and the layer was put at the interface by hand. The potentials have no explicit long-range electrostatics. PET-MAD's energies favour large dipoles more than r²SCAN's do, so it probably exaggerates differences between layers. The slab's free faces can set its gap. The melt's height is fixed by an assumed volume for each oxide, which the added thickness mostly repeats.", "note": "This is one small glass. Its step scatters from glass to glass by 0.6 to 1.2 V, depending on the layer, so only the mean of many is a prediction. A state's shares are as the DFT code divides it among the atoms, and another division would give other shares.", "zero_of_the_shifts": "The blank only adds HfO₂ to HfO₂, which should shift nothing, yet its vacuum step lies 0.26 ± 0.05 V from that of the stack with no layer, for an unknown cause. So the zero of these shifts is unsure by about that much, and those from the blank were mostly more negative than the measured ones.", "threshold_shift_of_all_cells_V": {"mean": -0.339, "standard_error": 0.064, "cells": 125, "mean_from_the_stack_with_no_layer": -0.081}, "r2SCAN": {"vacuum_step_hafnia_less_silica_eV": -1.263, "slab_gap_eV": 1.471, "highest_filled_state_shares": {"O": 0.93, "Si": 0.02, "Hf": 0.01, "La": 0.03, "U": 0.02}, "lowest_empty_state_shares": {"O": 0.1, "Si": 0.0, "Hf": 0.0, "La": 0.0, "U": 0.89}, "threshold_shift_V": -0.307, "largest_force_left_eV_per_angstrom": 0.578, "dopants": {"La": {"effective_coordination_number": 5.31, "oxygen_bond_angstrom": 2.431, "share_of_its_oxygens_on_Si": 0.35, "share_of_its_oxygens_on_Hf": 0.5}, "U": {"effective_coordination_number": 4.35, "oxygen_bond_angstrom": 2.018, "share_of_its_oxygens_on_Si": 0.05, "share_of_its_oxygens_on_Hf": 0.68}}, "Si_O_Si_bridges": 45, "oxygens_on_one_Si": 6, "O_O_bonds": 0}, "structure_from_the_learned_potentials": {"cell_angstrom": [10.5, 10.5, 30.0], "elements": "O Si Si O O Si Si O O Si O O O O O O Si Si O O O O O Si O O O O O Si O O Si Si Si O O O O O Si O Si O O Si O Si O O O O O O Si Si Si O Si O Si O O O O O Si Si Si O O O O O O O Hf O O Hf Hf O Hf O Hf O O Hf O O O Hf O O Hf O Hf O O Hf O O O O Hf O O O Hf Hf O O O Hf O Hf O Hf O O O Hf O Hf O Hf O O O Hf O O Hf O O Hf O Hf O O O Hf O O O O O La O U O O U La O O U O O O O La U O O O La O O O", "tags": "01110110100100100000110011110000010110001101001101000110001101001101100012212112121121211212222111121122221221122221211121122112121112212211212211111111111111111111111111", "positions_angstrom": [[3.617, 1.126, 7.418], [0.494, 0.858, 11.618], [8.107, 0.628, 11.916], [8.097, 0.792, 10.304], [2.63, 7.328, 5.591], [7.083, 5.762, 11.633], [3.023, 2.474, 11.445], [6.095, 4.151, 5.828], [6.754, 4.947, 14.878], [1.507, 3.139, 6.214], [9.418, 0.23, 6.045], [1.892, 8.352, 9.938], [2.141, 4.634, 5.975], [0.182, 6.115, 6.037], [6.194, 2.858, 10.159], [10.441, 2.784, 5.881], [6.279, 2.517, 6.018], [1.749, 6.162, 6.367], [7.219, 9.412, 6.896], [8.988, 1.961, 7.968], [1.739, 1.714, 12.2], [7.109, 1.812, 12.454], [2.459, 2.173, 5.317], [8.832, 9.543, 6.997], [8.428, 5.417, 10.827], [4.401, 8.17, 11.288], [7.422, 6.954, 12.66], [3.588, 8.779, 13.886], [9.32, 8.074, 6.601], [2.61, 7.685, 8.686], [4.846, 8.746, 6.358], [6.202, 2.205, 7.617], [6.778, 5.261, 6.818], [8.124, 8.284, 13.381], [9.443, 6.507, 6.973], [0.121, 1.166, 10.059], [9.728, 3.84, 13.995], [1.699, 2.822, 7.809], [9.465, 6.393, 8.604], [7.808, 2.2, 5.566], [0.954, 8.297, 11.233], [5.988, 6.26, 10.568], [3.26, 8.761, 6.134], [10.036, 7.634, 10.861], [5.09, 1.649, 5.302], [9.194, 1.832, 6.343], [2.949, 1.757, 9.971], [3.617, 7.718, 12.683], [9.324, 9.931, 8.496], [0.49, 5.266, 10.75], [3.969, 6.852, 9.0], [2.619, 8.9, 7.612], [6.53, 4.688, 8.318], [0.826, 9.789, 11.841], [6.024, 2.826, 11.758], [3.077, 2.262, 8.445], [6.088, 8.315, 7.264], [6.265, 6.781, 6.774], [9.77, 6.12, 10.2], [2.782, 4.022, 11.626], [3.602, 1.123, 5.787], [4.538, 2.238, 12.062], [8.343, 5.433, 6.474], [1.749, 6.509, 7.974], [9.713, 8.172, 13.608], [1.92, 7.506, 12.347], [5.746, 3.326, 8.695], [9.265, 0.893, 9.183], [5.121, 7.456, 9.985], [5.972, 8.356, 8.897], [3.092, 10.142, 5.284], [4.138, 3.494, 8.545], [1.212, 9.826, 21.096], [0.239, 7.98, 22.692], [0.288, 9.731, 24.647], [0.22, 1.357, 15.201], [1.654, 9.729, 23.172], [2.971, 8.578, 19.744], [4.733, 0.518, 16.848], [6.902, 2.723, 23.191], [0.972, 8.002, 20.086], [5.491, 0.978, 22.702], [3.41, 10.168, 18.131], [2.414, 1.574, 18.408], [9.494, 4.474, 24.283], [7.797, 9.641, 12.418], [8.346, 9.727, 24.713], [8.541, 2.875, 18.626], [8.862, 5.862, 17.311], [8.014, 4.472, 22.904], [0.062, 2.498, 19.083], [6.902, 6.224, 23.19], [3.089, 9.728, 24.707], [8.348, 6.227, 24.712], [1.653, 2.728, 23.17], [3.805, 8.452, 17.281], [8.23, 6.326, 19.469], [7.775, 3.385, 16.729], [8.656, 1.014, 20.038], [6.906, 9.725, 23.186], [1.452, 2.601, 21.089], [6.659, 9.535, 21.063], [5.532, 2.723, 24.663], [5.487, 4.472, 22.704], [1.652, 6.23, 23.172], [2.768, 7.98, 22.888], [4.868, 6.741, 20.201], [8.017, 7.975, 22.899], [9.492, 7.976, 24.282], [5.654, 4.635, 20.559], [6.752, 6.924, 18.258], [5.488, 7.968, 22.704], [8.347, 2.722, 24.716], [9.494, 0.976, 24.281], [5.533, 6.221, 24.663], [1.028, 4.321, 20.105], [0.237, 4.478, 22.691], [4.781, 8.546, 20.781], [7.076, 4.471, 18.974], [3.009, 4.283, 14.752], [0.29, 2.729, 24.648], [5.902, 2.133, 16.601], [0.288, 10.232, 18.836], [4.235, 4.477, 24.285], [5.532, 9.725, 24.654], [0.319, 5.637, 17.045], [7.13, 6.098, 21.101], [2.771, 0.977, 22.886], [7.316, 8.462, 14.743], [4.236, 7.976, 24.285], [5.066, 6.336, 16.142], [0.998, 6.381, 15.371], [0.227, 1.016, 20.573], [2.767, 4.481, 22.889], [0.288, 6.227, 24.649], [6.434, 0.921, 20.341], [0.242, 0.983, 22.69], [4.237, 0.976, 24.283], [6.717, 1.792, 18.532], [4.742, 10.458, 19.716], [8.019, 0.975, 22.896], [6.816, 5.376, 16.987], [3.09, 2.728, 24.699], [3.09, 6.23, 24.704], [7.561, 1.232, 15.309], [4.073, 6.262, 13.199], [7.139, 9.632, 17.717], [0.979, 8.665, 14.928], [1.879, 10.395, 16.633], [4.837, 4.668, 14.667], [1.466, 6.208, 20.902], [6.39, 4.361, 12.276], [0.993, 1.688, 17.08], [3.573, 6.263, 18.271], [3.939, 4.377, 19.793], [5.319, 2.667, 14.742], [8.93, 9.754, 18.144], [5.194, 3.967, 16.975], [10.484, 3.533, 16.575], [9.232, 1.324, 17.309], [9.596, 4.709, 19.66], [5.334, 8.796, 15.615], [8.896, 2.511, 14.965], [9.402, 7.98, 19.674], [1.097, 7.159, 18.24], [1.674, 4.635, 18.258], [1.333, 5.088, 12.887], [6.554, 2.786, 21.076], [9.787, 8.992, 16.6], [9.599, 1.129, 12.476]]}, "structure_after_r2SCAN": {"cell_angstrom": [10.5, 10.5, 30.0], "elements": "O Si Si O O Si Si O O Si O O O O O O Si Si O O O O O Si O O O O O Si O O Si Si Si O O O O O Si O Si O O Si O Si O O O O O O Si Si Si O Si O Si O O O O O Si Si Si O O O O O O O Hf O O Hf Hf O Hf O Hf O O Hf O O O Hf O O Hf O Hf O O Hf O O O O Hf O O O Hf Hf O O O Hf O Hf O Hf O O O Hf O Hf O Hf O O O Hf O O Hf O O Hf O Hf O O O Hf O O O O O La O U O O U La O O U O O O O La U O O O La O O O", "tags": "01110110100100100000110011110000010110001101001101000110001101001101100012212112121121211212222111121122221221122221211121122112121112212211212211111111111111111111111111", "positions_angstrom": [[3.617, 1.126, 7.418], [0.462, 0.91, 11.58], [8.062, 0.616, 11.924], [8.084, 0.713, 10.314], [2.63, 7.328, 5.591], [7.124, 5.766, 11.586], [3.005, 2.474, 11.458], [6.095, 4.151, 5.828], [6.431, 5.508, 14.47], [1.507, 3.139, 6.214], [9.418, 0.23, 6.045], [1.847, 8.361, 9.905], [2.141, 4.634, 5.975], [0.182, 6.115, 6.037], [6.186, 2.818, 10.144], [10.441, 2.784, 5.881], [6.279, 2.517, 6.018], [1.749, 6.162, 6.367], [7.219, 9.412, 6.896], [8.988, 1.961, 7.968], [1.747, 1.659, 12.179], [7.121, 1.85, 12.43], [2.459, 2.173, 5.317], [8.832, 9.543, 6.997], [8.443, 5.385, 10.758], [4.384, 8.219, 11.22], [7.543, 6.989, 12.538], [3.641, 8.93, 13.714], [9.32, 8.074, 6.601], [2.61, 7.685, 8.686], [4.846, 8.746, 6.358], [6.202, 2.205, 7.617], [6.778, 5.261, 6.818], [8.151, 8.263, 13.403], [9.443, 6.507, 6.973], [0.07, 1.254, 10.046], [9.44, 4.257, 13.64], [1.699, 2.822, 7.809], [9.465, 6.393, 8.604], [7.808, 2.2, 5.566], [0.874, 8.344, 11.172], [5.99, 6.283, 10.57], [3.26, 8.761, 6.134], [9.954, 7.686, 10.825], [5.09, 1.649, 5.302], [9.194, 1.832, 6.343], [2.918, 1.783, 9.97], [3.542, 7.816, 12.572], [9.324, 9.931, 8.496], [0.526, 5.392, 10.761], [3.969, 6.852, 9.0], [2.619, 8.9, 7.612], [6.53, 4.688, 8.318], [0.748, 9.84, 11.769], [6.003, 2.846, 11.745], [3.077, 2.262, 8.445], [6.088, 8.315, 7.264], [6.265, 6.781, 6.774], [9.76, 6.159, 10.19], [2.735, 4.001, 11.769], [3.602, 1.123, 5.787], [4.53, 2.204, 12.012], [8.343, 5.433, 6.474], [1.749, 6.509, 7.974], [9.738, 8.306, 13.575], [1.854, 7.652, 12.322], [5.746, 3.326, 8.695], [9.232, 0.89, 9.178], [5.125, 7.458, 9.967], [5.972, 8.356, 8.897], [3.092, 10.142, 5.284], [4.138, 3.494, 8.545], [1.477, 10.472, 20.697], [0.467, 8.609, 22.25], [0.515, 10.36, 24.205], [0.548, 2.412, 14.62], [1.881, 10.358, 22.73], [3.132, 9.196, 19.324], [4.869, 0.967, 16.588], [7.13, 3.351, 22.748], [1.079, 8.657, 19.772], [5.719, 1.606, 22.26], [3.388, 10.791, 17.813], [2.603, 2.304, 18.018], [9.722, 5.102, 23.84], [7.699, 9.692, 12.564], [8.574, 10.356, 24.27], [8.805, 3.614, 17.976], [8.87, 6.613, 16.831], [8.241, 5.101, 22.462], [0.19, 3.194, 18.738], [7.13, 6.852, 22.748], [3.317, 10.356, 24.264], [8.576, 6.856, 24.27], [1.881, 3.357, 22.727], [3.53, 9.146, 16.742], [8.296, 7.063, 18.937], [7.896, 3.97, 16.122], [8.965, 1.404, 19.558], [7.133, 10.353, 22.744], [1.692, 3.24, 20.658], [6.824, 10.154, 20.649], [5.76, 3.352, 24.22], [5.714, 5.101, 22.262], [1.88, 6.858, 22.73], [2.996, 8.609, 22.446], [5.03, 7.393, 19.932], [8.244, 8.603, 22.456], [9.72, 8.604, 23.84], [5.907, 5.21, 20.117], [6.615, 7.48, 17.821], [5.716, 8.597, 22.261], [8.575, 3.351, 24.273], [9.722, 1.605, 23.839], [5.761, 6.85, 24.221], [1.178, 4.965, 19.738], [0.464, 5.107, 22.248], [4.919, 9.201, 20.425], [7.317, 5.09, 18.454], [2.83, 4.251, 14.966], [0.517, 3.358, 24.206], [6.057, 2.511, 16.272], [0.678, 10.774, 18.443], [4.463, 5.106, 23.842], [5.759, 10.354, 24.211], [0.368, 6.301, 16.883], [7.362, 6.698, 20.633], [2.998, 1.606, 22.444], [7.305, 8.22, 14.783], [4.463, 8.605, 23.842], [4.872, 6.773, 15.921], [1.173, 6.834, 15.194], [0.496, 1.65, 20.141], [2.994, 5.11, 22.446], [0.516, 6.856, 24.206], [6.651, 1.498, 19.857], [0.469, 1.611, 22.248], [4.464, 1.604, 23.84], [7.119, 2.375, 18.068], [4.894, 11.1, 19.284], [8.247, 1.604, 22.453], [6.893, 6.023, 16.479], [3.318, 3.357, 24.257], [3.318, 6.859, 24.261], [7.64, 1.477, 15.14], [3.82, 6.311, 13.075], [7.424, 10.148, 17.639], [1.178, 9.035, 14.693], [1.993, 11.352, 16.122], [4.624, 4.926, 14.601], [1.694, 6.847, 20.494], [6.424, 4.37, 12.181], [1.364, 2.682, 16.541], [3.662, 6.942, 18.03], [4.208, 4.987, 19.365], [5.419, 2.999, 14.444], [9.254, 10.462, 17.797], [5.336, 4.354, 16.642], [10.514, 4.288, 16.385], [9.597, 2.008, 16.72], [9.865, 5.601, 19.011], [5.368, 9.245, 15.395], [8.945, 2.756, 14.593], [9.515, 8.67, 19.242], [1.207, 7.818, 17.931], [1.872, 5.249, 17.925], [1.264, 5.225, 12.917], [6.802, 3.368, 20.608], [9.951, 9.631, 16.194], [9.565, 1.154, 12.476]]}, "run_times": ["melt and quench of 2 cells with the learned potential PET-MAD, 64 runs (170 atoms): 2,102 to 7,234 s each on 4 vCPUs (AMD EPYC, Intel Xeon).", "r²SCAN relaxation, 128 runs (170 atoms): 391 to 4,549 s each on 16 vCPUs (AMD EPYC, Intel Xeon).", "HSE06 single point, 4 runs (170 atoms): 601 to 2,364 s each on 16 vCPUs (AMD EPYC, Intel Xeon)."]}